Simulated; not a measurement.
{"formula": "YAlGeO5", "space_group": "Pbam", "property": "surface energy and band edges", "of": {"face": "(2 0 1)", "termination": "O, with O at 0.64 Å beneath it as cut"}, "method": {"name": "r²SCAN on a slab, with HSE06 for the band edges that are marked so", "program": "dft", "known_error": "In our tests on ten faces, ionisation energies were on average 0.4 eV off in HSE06 and 0.8 in r²SCAN, and up to 1.1 and 1.7 too low (MgO), and seven faces' affinities 0.3 and 0.4 eV off on average, and up to 0.9 and 1.2; the surface energy is untested."}, "notes": ["The band edges are the crystal's own, and leave out the face's states in the gap.", "The cut isn't flat, but goes round some atoms.", "The cut breaks 10.8 Y–O (2.34 to 2.48 Å), 7.2 Al–O (1.88 to 1.93 Å) and 3.6 Ge–O (1.91 Å) bonds per nm², for the two new faces together.", "The slab is bare and stoichiometric. A learned potential (PET-OMat) chose its cut and starting positions, from which r²SCAN relaxed it, with its middle held. A reconstruction may have been missed.", "The remaining notes are on the crystal's structure and ground state.", "The gap in r²SCAN is typically 20 to 30% too narrow, by our tests."], "structure": {"cell": {"a": 7.242, "b": 8.335, "c": 5.611}, "sites": [["Y", "4g", 0.1427, 0.3261, 0], ["Al", "4e", 0, 0, 0.2497], ["Ge", "4h", 0.1194, 0.6441, 0.5], ["O", "4f", 0, 0.5, 0.2861], ["O", "4g", 0.1614, 0.0534, 0], ["O", "4h", 0.1542, 0.0693, 0.5], ["O", "8i", 0.1058, 0.7875, 0.2545]], "relaxed_in": "r²SCAN", "starting_structure": "a calculated one from the Materials Project", "slab": {"atoms": 192, "thickness_A": 18.3, "surface_cell": {"a": 8.34, "b": 13.36, "gamma": 90.0}}}, "values": {"surface_energy_J_per_m2": 1.34, "ionisation_energy_eV": 7.03, "electron_affinity_eV": 2.2, "ionisation_energy_hse06_eV": 7.8, "electron_affinity_hse06_eV": 1.85, "gap_at_face_eV": 4.64, "empty_surface_states_below_conduction_bottom_eV": 0.19, "tensile_surface_stress_averaged_over_directions_N_per_m": 1.4, "outer_atoms_move_out_from_slab_middle_A": {"O": 0.11}}, "ground_state": {"method": "r²SCAN", "program": "dft", "energy_above_hull_meV_per_atom": 0, "magnetic_order": "none"}, "run_times": {"this_property": ["The learned potential PET-OMat, first guess at the structure, which DFT may not use (32 atoms): 10 s on 4 vCPUs (AMD EPYC).", "The learned potential PET-OMat, screening and relaxations of candidate slabs, 3 runs (at most 128 atoms): from 4.0 min (1 face) to 12 min (14 faces) on 16 vCPUs, summing to 20 min.", "r²SCAN relaxation in a fixed cell (128 atoms, 4 k-points, cell with vacuum, 6 steps): 71 s on 16 vCPUs (AMD EPYC).", "r²SCAN single point, 2 runs: 23 s (32 atoms, 48 k-points) and 2.4 min (128 atoms, 6 k-points, cell with vacuum) on 4 vCPUs.", "r²SCAN relaxation in a fixed cell, 7 runs (cell with vacuum): from 20 s (64 atoms, 6 k-points, 7 steps) to 1.8 min (192 atoms, 4 k-points, 6 steps) on 16 vCPUs (AMD EPYC), summing to 5.6 min.", "r²SCAN single point, 10 runs (cell with vacuum): from 14 s (64 atoms, 6 k-points) to 90 s (192 atoms, 6 k-points) on 16 vCPUs (AMD EPYC), summing to 5.3 min.", "r²SCAN single point, 3 runs: from 18 s (32 atoms, 36 k-points) to 55 s (64 atoms, 6 k-points, cell with vacuum) on 4 vCPUs (AMD EPYC), summing to 94 s.", "r²SCAN single point with band energies, 4 runs (cell with vacuum): from 72 s (96 atoms, 12 k-points, bands at 29 k-points) to 3.7 min (192 atoms, 6 k-points, bands at 14 k-points) on 16 vCPUs (AMD EPYC), summing to 8.8 min.", "r²SCAN single point with band energies, 2 runs (32 atoms, bands at 1 k-point): 13 s (16 k-points) and 14 s (24 k-points) on 4 vCPUs (AMD EPYC).", "HSE06 single point with band energies (32 atoms, 16 k-points, bands at 1 k-point): 24 s on 16 vCPUs (AMD EPYC).", "HSE06 single point, 4 runs (cell with vacuum): from 69 s (64 atoms, 6 k-points) to 2.1 min (128 atoms, 2 k-points) on 16 vCPUs (AMD EPYC), summing to 6.7 min.", "Together these used 13 vCPU-hours.", "These runs were for 4 cuts of its faces together."]}}